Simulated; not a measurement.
{"formula": "MnFeGe", "space_group": "P-3m1", "property": "magnetic ground state among collinear orders", "method": {"name": "r²SCAN", "program": "dft", "known_error": "On metals of V to Ni other than oxides and halides in our tests, it told rightly whether a magnet has a net moment or is an antiferromagnet in 82 of 96, made strong magnets' net moments 14% too large on average, and gave moments to 13 of 22 that have no magnetic order."}, "notes": ["The moments are spins alone, and a site's is that within a sphere whose radius is about 0.4 of its atom's shortest bond.", "A label such as Mn1 counts that element's sites, in the structure's order.", "The polarisation is averaged over about 0.1 eV.", "Moments that are too large can reverse the polarisation's sign, as they do in iron.", "r²SCAN puts the magnetic metals Cr, Fe and Co too low in energy beside many of their compounds, so one that has been made can seem unstable, most of all where that element is among its competing phases.", "In our tests r²SCAN made most magnetic metals' net moments too large, a few by over half. A weak moment can be several times too large, and even a large one may not be real.", "r²SCAN's large moments on Mn made several metals' volumes over 5% too large in our tests."], "caution": "Some of these results are doubtful; see the notes after them.", "structure": {"cell": {"a": 4.133, "c": 5.323}, "sites": [["Mn", "1a", 0, 0, 0], ["Mn", "1b", 0, 0, 0.5], ["Fe", "2d", "1/3", "2/3", 0.2015], ["Ge", "2d", "1/3", "2/3", 0.7387]], "relaxed_in": "r²SCAN", "starting_structure": "a calculated one from the Open Quantum Materials Database"}, "values": {"magnetic_order": "ferrimagnetic", "kind_of_order_is_decided_in_this_method": true, "net_moment_μB_per_formula_unit": 1.67, "magnetisation_T": 0.5, "site_moments_μB": {"Mn1": 3.21, "Mn2": -3.74, "Fe": 1.99}, "spin_polarisation_at_fermi_level_percent": 23, "list_of_orders_from_another_structure_or_filling": [{"order": "spins opposed in none of the Mn–Mn pairs at 2.64 Å, 2/3 of the Fe–Mn pairs at 2.75 Å and 2/3 of the Fe–Fe pairs at 3.58 Å", "energy_meV_per_magnetic_atom": -31}, {"order": "spins opposed in none of the Mn–Mn pairs at 2.64 Å, 1/3 of the Fe–Mn pairs at 2.75 Å and 2/3 of the Fe–Fe pairs at 3.58 Å", "energy_meV_per_magnetic_atom": -23}, {"order": "spins opposed in all of the Mn–Mn pairs at 2.64 Å, half of the Fe–Mn pairs at 2.75 Å and all of the Fe–Fe pairs at 3.58 Å", "energy_meV_per_magnetic_atom": -18.7}, {"order": "the ground state's order (spins opposed in all of the Mn–Mn pairs at 2.64 Å, half of the Fe–Mn pairs at 2.75 Å and none of the Fe–Fe pairs at 3.58 Å)", "energy_meV_per_magnetic_atom": -1.3}, {"order": "parallel spins (2.4 μB on Fe)", "energy_meV_per_magnetic_atom": 0}, {"order": "Fe opposed to Mn (spins opposed in none of the Mn–Mn pairs at 2.64 Å, all of the Fe–Mn pairs at 2.75 Å and none of the Fe–Fe pairs at 3.58 Å) (1.6 μB on Fe)", "energy_meV_per_magnetic_atom": 51}]}, "ground_state": {"method": "r²SCAN", "program": "dft", "energy_above_hull_meV_per_atom": 97}, "notes_on_the_results": {"notes": ["By their coarse meshes of k-points, the list's energies can be several meV off.", "The runs in the list of orders had another structure, spin state or filling of the orbitals than the ground state, so their energies don't measure the coupling of its spins.", "The crystal's relaxation began in space group P6_3/mmc with 6 atoms in the primitive cell, and didn't keep that symmetry.", "The crystal lies 97 meV per atom above another structure of this formula, one built by analogy with a form of MnNiGe, in space group Pnma.", "Spins are parallel out to 2.62 Å, and opposed in all of the Mn1–Mn2 pairs at 2.66 Å and in all of the Fe–Mn2 pairs at 2.87 Å.", "This is the lowest state found from nine collinear starts. The list's distances and energies, per Mn or Fe atom, are from rougher runs with fewer k-points, on the structure to which parallel spins first relaxed. With the two compared states relaxed and with the full k-points, this state lies 26 meV per Mn or Fe atom below parallel spins. The order that is lowest in the list was relaxed too, and ended clearly higher. The list leaves out further states, from +4.5 up.", "This order ends lower than in the list, after a relaxation that strains the crystal by up to 1.3% and shifts atoms by up to 0.26 Å.", "Parallel spins gain 70 meV per Mn or Fe atom by a distortion that changes the crystal's symmetry, to which an opposed order led, and the comparison allows for that."]}}